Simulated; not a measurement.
{"formula": "K4Ru2H7P4O18", "space_group": "P2_1/c", "property": "a calculation that gave no result", "of": {"calculation": "Bader's analysis"}, "method": {"name": "Bader's analysis, for the crystal as relaxed in r²SCAN", "program": "dft"}, "notes": ["The remaining notes are on the crystal's structure and ground state.", "r²SCAN can choose the wrong magnetic order, or give one to a crystal that really has none."], "caution": "The crystal's structure or ground state is in some doubt; see the notes after the results.", "structure": {"cell": {"a": 9.085, "b": 9.352, "c": 13.566, "beta": 131.17}, "sites": [["K", "4e", 0.1307, 0.1212, 0.2784], ["K", "4e", 0.2884, 0.7298, 0.1548], ["Ru", "4e", 0.392, 0.0329, 0.8923], ["H", "2a", 0, 0, 0], ["H", "4e", 0.0489, 0.095, 0.6296], ["H", "4e", 0.2239, 0.1207, 0.6306], ["H", "4e", 0.4798, 0.1333, 0.5972], ["P", "4e", 0.2518, 0.135, 0.0358], ["P", "4e", 0.3256, 0.7122, 0.9289], ["O", "4e", 0.0796, 0.1134, 0.0321], ["O", "4e", 0.1667, 0.645, 0.9186], ["O", "4e", 0.1796, 0.0623, 0.6676], ["O", "4e", 0.1845, 0.1022, 0.8989], ["O", "4e", 0.2537, 0.6593, 0.3346], ["O", "4e", 0.3165, 0.2097, 0.5756], ["O", "4e", 0.3986, 0.5961, 0.8847], ["O", "4e", 0.4201, 0.0291, 0.1351], ["O", "4e", 0.5, 0.7367, 0.5698]], "relaxed_in": "r²SCAN", "starting_structure": "a calculated one from the Materials Project"}, "ground_state": {"method": "r²SCAN", "program": "dft", "energy_above_hull_meV_per_atom": 10, "magnetic_order": "ferromagnetic", "kind_of_order_is_decided_in_this_method": false}, "notes_on_the_results": {"notes": ["The DFT code has no result, since this run didn't finish.", "The remaining notes are on the crystal's structure and ground state.", "The magnetic order is undecided, since the lowest states are too close to rank with confidence.", "Without a U, the gap in r²SCAN of a compound with moments on an open d shell can be several times too narrow.", "The ground state leaves out spin–orbit coupling, which is strong on Ru, and can change or remove the moments, and with them the order and any gap."]}, "run_times": {"this_calculation": ["r²SCAN single point with Bader charges, stopped by an error, 2 runs (70 atoms, 54 k-points, spin-polarised): 4.7 to 5.2 min each on 16 vCPUs (AMD EPYC).", "r²SCAN single point with Bader charges, stopped by an error (70 atoms, 54 k-points, spin-polarised): 6.3 min on 32 vCPUs (AMD EPYC).", "Together these used 6.0 vCPU-hours."]}}